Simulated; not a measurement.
{"formula": "LaBiZnFeO6", "space_group": "Pc", "property": "electric field gradients and quadrupole couplings", "method": {"name": "r²SCAN+U (U = 2.5 eV on Fe)", "program": "dft", "known_error": "In our tests on 74 crystals, none a known magnet or with a U, 83 quadrupole couplings lay typically 10% from the measured ones, but small ones can be far off, and in four salts with nearly degenerate d orbitals Fe's Mössbauer splittings were mostly 1.6 to 3 times too large."}, "notes": ["The gradients are for atoms at rest. Vzz is the tensor's principal value of largest size. A coupling is the size of eQVzz/h, for the isotope's tabulated quadrupole moment Q (Stone, IAEA, INDC(NDS)-0833, 2021, and for Bi arXiv:2503.19488). A site's number counts its element's sites in the structure's order. The gradients are calculated with harder PAW data than usual, which can change the gradients at elements other than Bi by about a tenth.", "Spin–orbit coupling is left out, which can move the gradients at and beside Bi. In our tests it moved some heavy elements' by next to nothing, and Bi's in Bi₂Se₃ by over half.", "The gradients are those of the magnetic state, whose order, uneven filling of the orbitals or slight distortion can give a site a gradient or an asymmetry that the structure's symmetry forbids. Where it makes a site's atoms differ, the largest is given. An NQR line leaves out the hyperfine field of that order, which would split it.", "The remaining notes are on the crystal's structure and ground state.", "In our tests on oxides, the gap in r²SCAN with a U missed measured ones by 0.5 eV on average, and was about as often too wide as too narrow.", "r²SCAN+U can choose the wrong magnetic order, or give one to a crystal that really has none."], "caution": "Some of these results are doubtful; see the notes after them.", "structure": {"cell": {"a": 5.479, "b": 6.44, "c": 9.355, "beta": 124.51}, "sites": [["La", "2a", 0, 0.1461, 0], ["Bi", "2a", 0.2295, 0.3253, 0.7398], ["Zn", "2a", 0.4805, 0.1237, 0.4861], ["Fe", "2a", 0.7516, 0.2919, 0.2599], ["O", "2a", 0.0616, 0.0859, 0.3028], ["O", "2a", 0.3661, 0.3896, 0.2014], ["O", "2a", 0.4685, 0.0941, 0.6906], ["O", "2a", 0.5598, 0.2174, 0.0094], ["O", "2a", 0.8198, 0.2111, 0.4888], ["O", "2a", 0.9405, 0.4496, 0.8128]], "relaxed_in": "r²SCAN+U (U = 2.5 eV on Fe)", "starting_structure": "a calculated one from the Alexandria database"}, "values": {"sites": {"La": {"Vzz_1e21_V_per_m2": -11.2, "asymmetry": 0.69, "isotope": "139La", "quadrupole_coupling_size_MHz": 55.7, "highest_NQR_line_MHz": 11.3}, "Bi": {"Vzz_1e21_V_per_m2": 13.3, "asymmetry": 0.99, "isotope": "209Bi", "quadrupole_coupling_size_MHz": 136, "highest_NQR_line_MHz": 20.8}, "Zn": {"Vzz_1e21_V_per_m2": 11.4, "asymmetry": 0.57, "isotope": "67Zn", "quadrupole_coupling_size_MHz": 33.7, "highest_NQR_line_MHz": 9.57}, "Fe": {"Vzz_1e21_V_per_m2": -3.19, "asymmetry": 0.58}, "O1": {"Vzz_1e21_V_per_m2": 3.64, "asymmetry": 0.9, "isotope": "17O", "quadrupole_coupling_size_MHz": 2.25, "highest_NQR_line_MHz": 0.606}, "O2": {"Vzz_1e21_V_per_m2": 10.7, "asymmetry": 0.36, "isotope": "17O", "quadrupole_coupling_size_MHz": 6.62, "highest_NQR_line_MHz": 1.94}, "O3": {"Vzz_1e21_V_per_m2": 6.59, "asymmetry": 0.64, "isotope": "17O", "quadrupole_coupling_size_MHz": 4.08, "highest_NQR_line_MHz": 1.15}, "O4": {"Vzz_1e21_V_per_m2": 6.38, "asymmetry": 0.57, "isotope": "17O", "quadrupole_coupling_size_MHz": 3.95, "highest_NQR_line_MHz": 1.12}, "O5": {"Vzz_1e21_V_per_m2": -7.04, "asymmetry": 0.49, "isotope": "17O", "quadrupole_coupling_size_MHz": 4.36, "highest_NQR_line_MHz": 1.25}, "O6": {"Vzz_1e21_V_per_m2": 8.92, "asymmetry": 0.48, "isotope": "17O", "quadrupole_coupling_size_MHz": 5.52, "highest_NQR_line_MHz": 1.59}}}, "ground_state": {"method": "r²SCAN+U", "program": "dft", "energy_above_hull_meV_per_atom": 136, "magnetic_order": "antiferromagnetic"}, "notes_on_the_results": {"notes": ["By Löwdin's projections, Bi's p orbital along the axis of Vzz holds 0.55 electrons, and the two across it 0.56 each on average. These counts move charge from anions to cations, so they compare only between sites with like neighbours, and to about 0.03 electron. In our tests an imbalance of under 0.2 electron followed the gradient poorly.", "Where the asymmetry is near 1, Vzz's sign and axis say little.", "The remaining notes are on the crystal's structure and ground state.", "The electrons with a U may settle in several states, and this is the lowest that a search found in this cell.", "The ground state's band edges weren't searched for again with spin–orbit coupling, so its gap with that may be too wide."]}, "run_times": {"this_property": ["r²SCAN+U single point with electric field gradients (40 atoms, 168 k-points, spin-polarised, 800 eV cutoff): 8.0 min on 32 vCPUs (AMD EPYC).", "r²SCAN+U single point (40 atoms, 168 k-points, spin-polarised): 6.8 min on 16 vCPUs (AMD EPYC).", "Together these used 6.1 vCPU-hours."]}}